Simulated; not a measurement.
{"formula": "Ta2O5", "space_group": "Cm", "property": "electronic permittivity and Born charges", "method": {"name": "HSE06 perturbation theory, with the ions held, on the structure from r²SCAN", "program": "dft", "known_error": "In our tests of HSE06 on 19 crystals without moments, the electronic permittivity was typically 2% from the measured one, and at worst 35% too low."}, "notes": ["The indices and the reflectance, at normal incidence, hold well below the gap and above the vibrations, and the polarisability is by Clausius and Mossotti's relation. A single permittivity is a mean over directions, and the single index and the reflectance follow from the mean electronic permittivity. The principal indices are listed lowest first, and the birefringence is their spread.", "Tensors have x along a and y in the plane of a and b, and a Born tensor is that of the atom at its site's listed position, with a row for each direction of the field. An element's sites are numbered in the structure's order.", "The structure's stability wasn't tested in HSE06.", "The values leave out spin–orbit coupling.", "The remaining notes are on the crystal's structure and ground state.", "In a wide-gap oxide of Ti, V, Nb, Ta, Mo or W, the gap in r²SCAN is typically 0 to 15% below the measured edge of absorption, by our tests."], "caution": "Some of these results are doubtful; see the notes after them.", "values": {"electronic_permittivity": 4.48, "refractive_index": 2.12, "principal_refractive_indices": [2.031, 2.107, 2.208], "birefringence": 0.177, "reflectance_below_the_gap": 0.128, "electronic_polarisability_Å3_per_formula_unit": 11.5, "electronic_permittivity_tensor": [[4.43, 0, -0.37], [0, 4.44, 0], [-0.37, 0, 4.58]], "born_charges_e": [{"site": "Ta1", "mean": 7.05, "tensor": [[7.05, 0, -2.39], [0, 6.59, 0], [-1.31, 0, 7.51]]}, {"site": "Ta2", "mean": 7.3, "tensor": [[5.51, 0, -0.79], [0, 7.11, 0], [-1.3, 0, 9.28]]}, {"site": "Ta3", "mean": 5.52, "tensor": [[4.13, 0, -0.88], [0, 5.76, 0], [-1.52, 0, 6.66]]}, {"site": "Ta4", "mean": 6.91, "tensor": [[7.49, 0, -1.9], [0, 6.62, 0], [-1.72, 0, 6.61]]}, {"site": "Ta5", "mean": 6.57, "tensor": [[7.12, 0.15, 0.69], [0.03, 6.48, 0.4], [0.7, 0.02, 6.09]]}, {"site": "O1", "mean": -3.11, "tensor": [[-2.12, 0, 2.49], [0, -1.31, 0], [2.07, 0, -5.91]]}, {"site": "O2", "mean": -2.45, "tensor": [[-1.23, 0, -0.8], [0, -3.75, 0], [-0.75, 0, -2.35]]}, {"site": "O3", "mean": -2.87, "tensor": [[-1.76, 0, 2.08], [0, -1.2, 0], [1.84, 0, -5.66]]}, {"site": "O4", "mean": -2.34, "tensor": [[-2.93, 0, 1.69], [0, -1.01, 0], [2.01, 0, -3.1]]}, {"site": "O5", "mean": -2.39, "tensor": [[-3.11, 0, 0.07], [0, -3.07, 0], [-0.1, 0, -0.98]]}, {"site": "O6", "mean": -2.54, "tensor": [[-3.43, 0, 0.24], [0, -3.2, 0], [-0.06, 0, -0.99]]}, {"site": "O7", "mean": -2.78, "tensor": [[-2.92, 0, 2.12], [0, -1.25, 0], [2.42, 0, -4.16]]}, {"site": "O8", "mean": -2.67, "tensor": [[-3.98, -0.69, -0.03], [-0.72, -2.88, -0.28], [0.2, 0.17, -1.15]]}, {"site": "O9", "mean": -2.72, "tensor": [[-1.41, -0.51, -1.0], [-0.67, -2.55, -1.64], [-1.01, -1.52, -4.2]]}, {"site": "O10", "mean": -2.66, "tensor": [[-3.69, 0.97, 0.14], [0.98, -3.17, 0.28], [0.18, -0.03, -1.13]]}, {"site": "O11", "mean": -2.66, "tensor": [[-1.39, -0.13, -0.76], [-0.16, -3.53, -0.27], [-0.85, -0.42, -3.07]]}]}, "measured": ["Measured on Ta2O5 (phase not stated): electronic permittivity 4.84 (refractive index squared).", "Measured on Ta2O5 (phase not stated): electronic permittivity 4.84 (from refractive index squared).", "Measured on Ta2O5 (phase not stated): refractive index 2.24 (single crystal, at 514.5 nm).", "Measured on Ta2O5 (phase not stated): refractive index 2.28 (at 400 nm)."], "structure": {"cell": {"a": 12.646, "b": 6.989, "c": 7.149, "beta": 121.84}, "sites": [["Ta", "2a", 0, 0, 0], ["Ta", "2a", 0.0483, 0, 0.5536], ["Ta", "2a", 0.4796, 0, 0.4523], ["Ta", "2a", 0.5438, 0, 0.0457], ["Ta", "4b", 0.2739, 0.2641, 0.0405], ["O", "2a", 0.0739, 0, 0.3191], ["O", "2a", 0.3158, 0, 0.161], ["O", "2a", 0.5091, 0, 0.7394], ["O", "2a", 0.5946, 0, 0.3662], ["O", "2a", 0.7285, 0, 0.1449], ["O", "2a", 0.8262, 0, 0.9456], ["O", "2a", 0.9562, 0, 0.7042], ["O", "4b", 0.1249, 0.208, 0.0603], ["O", "4b", 0.165, 0.1948, 0.737], ["O", "4b", 0.4239, 0.2005, 0.9943], ["O", "4b", 0.4255, 0.269, 0.3751]], "relaxed_in": "r²SCAN", "starting_structure": "a calculated one from the Materials Project"}, "ground_state": {"method": "r²SCAN", "program": "dft", "energy_above_hull_meV_per_atom": 56, "magnetic_order": "none"}, "notes_on_the_results": {"notes": ["Those differ slightly, which adds to the error of any difference between the runs, and can by itself fail a check.", "The field's k-mesh was a little too coarse. So HSE06's response is corrected by two thirds of the change that r²SCAN shows from that mesh to a converged one, since HSE06's electronic permittivity changed by about that share in our tests. Uncorrected, the mean electronic permittivity is 4.42.", "The remaining notes are on the crystal's structure and ground state.", "The crystal's relaxation began in space group P1 with 21 atoms in the primitive cell, and ended within 0.03 Å of the higher symmetry of space group Cm.", "The crystal lies 56 meV per atom above another structure of this formula, one built by analogy with a form of Nb₂O₅, in space group C2/c.", "Another structure of this formula, one from the Materials Project in space group C2/m, lies 42 meV per atom below the crystal."]}, "run_times": {"this_property": ["HSE06 single point (21 atoms, 12 k-points): 15 s on 16 vCPUs (AMD EPYC).", "HSE06 DFPT permittivity and Born charges with their ground state (21 atoms, 12 k-points): 10 min on 16 vCPUs (Intel Xeon).", "r²SCAN DFPT permittivity and Born charges with their ground state (21 atoms, 12 k-points): 36 s on 16 vCPUs (AMD EPYC).", "r²SCAN DFPT permittivity and Born charges with their ground state (21 atoms, 48 k-points, further k-points of its own for the field's response): 22 s on 16 vCPUs (AMD EPYC).", "Together these used 3.1 vCPU-hours."]}}